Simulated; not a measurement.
{"formula": "FePd5Zn4", "space_group": "P4/mmm", "property": "magnetic moments under pressure", "method": {"name": "r²SCAN, from cells of slightly less and more volume with the shape and atoms relaxed, at 0 K", "program": "dft", "known_error": "In our tests of r²SCAN on three strongly magnetic metals, the net moment's fall with pressure was within 12% of the measured one in two of them, but three times too small in YFe₂, and in 29 crystals whose d ln m/d ln V was 1 or more, another meta-GGA found no magnetic order in half, and typically differed by a factor of two in the rest."}, "notes": ["The remaining notes are on the crystal's structure and ground state.", "r²SCAN puts the magnetic metals Cr, Fe and Co too low in energy beside many of their compounds, so one that has been made can seem unstable, most of all where that element is among its competing phases.", "r²SCAN can give a metal moments that are too large, or that the real one lacks, and can choose the wrong order."], "caution": "The crystal's structure or ground state is in some doubt; see the notes after the results.", "values": {"log_moment_slope_with_log_volume": 0.28, "hydrostatic_bulk_modulus_GPa": 160}, "structure": {"cell": {"a": 2.878, "c": 16.827}, "sites": [["Fe", "1a", 0, 0, 0], ["Pd", "1d", 0.5, 0.5, 0.5], ["Pd", "2h", 0.5, 0.5, 0.1001], ["Pd", "2h", 0.5, 0.5, 0.3002], ["Zn", "2g", 0, 0, 0.2004], ["Zn", "2g", 0, 0, 0.4001]], "relaxed_in": "r²SCAN", "starting_structure": "a calculated one from the Alexandria database"}, "ground_state": {"method": "r²SCAN", "program": "dft", "energy_above_hull_meV_per_atom": 14, "magnetic_order": "ferromagnetic", "kind_of_order_is_decided_in_this_method": false}, "notes_on_the_results": {"notes": ["With 2% less and more volume (steps of 0.02 in ln V), and the shape and atoms relaxed, in the same magnetic order, the pressure changes by +3.36 and −3.06 GPa, which is a bulk modulus of 160 GPa. Each 1% of volume changes a by 0.35% and c by 0.31%.", "The integral of the spin density's size, which is 0.41 μB per atom, changes by −0.61% when squeezed and by +0.50% when stretched, so d ln m/d ln V is 0.28. The net moment changes by −0.022 and +0.016 μB per formula unit.", "The remaining notes are on the crystal's structure and ground state.", "The magnetic order is undecided, since the lowest states are too close to rank with confidence.", "The magnetic order is in doubt, since the runs that ranked the orders may have filled the orbitals differently."]}, "run_times": {"this_property": ["r²SCAN relaxation in a fixed cell, 7 runs (10 atoms, 576 k-points, spin-polarised): from 15 s (1 step) to 48 s (2 steps) on 16 vCPUs, summing to 3.8 min."]}}